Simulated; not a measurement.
{"formula": "NaTiNbSe4", "space_group": "Cm", "property": "orbital make-up of the electronic states", "method": {"name": "r²SCAN, with Löwdin's projections of the states", "program": "our DFT code", "known_error": "In our tests on 61 crystals, our DFT code and VASP agreed within 0.05 eV on a centre and 1 point on a share nine times in ten, but another choice of orbitals often changes a share by 10 to 60% of itself, and typically moves a centre by 0.1 eV, or by 0.3 for an early metal's d and 0.7 for a metal's p."}, "notes": ["Our DFT code projects the states on free atoms' orbitals, made orthogonal by Löwdin's method, and our own script averages over energy, so counts and shares are approximate.", "A shell's centre is the mean energy of the middle 80% of its filled states, over all its element's atoms, and its marks are the means around their 10% and 90% points. Its count includes its share of the bonds, so a formally empty shell has one too.", "Energies are from the Fermi level, and states are counted down to −17 eV. A shell may have gaps between its marks, so its centre is a mean and needn't be a level. Weight in a distant band can pull a mark far out, and the centre too.", "Densities of states are of both spins, and are converged to about 5%, except beside narrow peaks and in dips. Those at the Fermi level are averaged over about 0.1 eV, so beside a steep edge they take in its tail.", "The rest of the states lies in shells that aren't named, such as most elements' outer s, or in no orbital, as between the atoms. Most metals' empty p shells aren't projected on, so their neighbours' counts and shares take in part of that weight.", "These states are calculated without spin–orbit coupling, which would split Se 4p.", "The remaining notes are on the crystal's structure and ground state.", "Without a U, r²SCAN can turn an insulating sulfide or selenide with moments into a metal, as r²SCAN did GaV₄S₈ in our tests, though most such metals had no gap in HSE06 either.", "r²SCAN can give a metal moments that are too large, or that the real one lacks, and can choose the wrong order."], "caution": "The crystal's structure or ground state is in some doubt; see the notes after the results.", "values": {"filled_shells": {"Ti 3d": {"electrons_per_atom": 2.7, "centre_eV": -2.62, "lower_mark_eV": null, "upper_mark_eV": -0.3}, "Nb 4d": {"electrons_per_atom": 4.0, "centre_eV": null, "lower_mark_eV": null, "upper_mark_eV": -0.3}, "Se 4p": {"electrons_per_atom": 4.6, "centre_eV": -3.28, "lower_mark_eV": -4.9, "upper_mark_eV": -1.6}}, "states_at_the_fermi_level_per_eV_per_atom": 0.24, "mean_states_per_eV_per_atom_in_ranges_from_the_fermi_level": {"−1.5 to 0 eV": 0.28, "−0.3 to 0 eV": 0.4, "0 to 0.3 eV": 0.23, "0 to 1.5 eV": 0.64}, "shares_at_the_fermi_level_percent": {"Nb 4d": 43, "Ti 3d": 30, "Se 4p": 24, "the rest": 3}, "states_at_the_fermi_level_per_eV_per_atom_of_its_element": {"Ti 3d": 0.49, "Nb 4d": 0.71, "Se 4p": 0.099}}, "structure": {"cell": {"a": 15.444, "b": 3.64, "c": 6.289, "beta": 110.96}, "sites": [["Na", "2a", 0, 0, 0], ["Ti", "2a", 0.2514, 0, 0.2865], ["Nb", "2a", 0.7488, 0, 0.73], ["Se", "2a", 0.1347, 0, 0.4927], ["Se", "2a", 0.3518, 0, 0.0183], ["Se", "2a", 0.6507, 0, 0.0099], ["Se", "2a", 0.863, 0, 0.5154]], "relaxed_in": "r²SCAN", "starting_structure": "a calculated one, made by putting other elements into a structure from the Materials Project or the Crystallography Open Database and relaxing it with the learned potential PET-OMat"}, "ground_state": {"method": "r²SCAN", "program": "our DFT code", "energy_above_hull_meV_per_atom": 59, "magnetic_order": "antiferromagnetic", "kind_of_order_is_decided_in_this_method": false}, "notes_on_the_results": {"notes": ["Part of Nb 4d lies far down, among the s bands, which pull its lower mark down to −8.1 eV, and can pull its centre too, which comes out at −3.11 eV, so neither is given as a value.", "Part of Ti 3d lies far down, among the s bands, which pull its lower mark down to −6.6 eV, so that isn't given as a value.", "Within 1.5 eV of the Fermi level the density of states, per eV and atom and averaged over about 0.1 eV, is highest (1.12) at +1.15 eV. Within 1.5 eV of the Fermi level it is lowest (0.10) at −0.85 eV.", "The remaining notes are on the crystal's structure and ground state.", "The crystal's relaxation moved far from the starting structure.", "The magnetic order is undecided, since the lowest states are too close to rank with confidence."]}, "run_times": {"this_property": ["Our DFT code, r²SCAN single point with density of states (14 atoms, 10×10×10 k-mesh, 19×19×19 k-mesh for the density of states, spin-polarised): 19 min on 16 vCPUs (Intel Xeon)."]}}